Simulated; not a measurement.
{"formula": "Ba3SrGe2O8", "space_group": "P-3m1", "property": "spin–orbit splittings at the band edges", "method": {"name": "r²SCAN with spin–orbit coupling", "program": "dft", "known_error": "In our tests on 11 semiconductors with no atom heavier than tellurium, r²SCAN's split-off energies were typically 5% under the measured ones (in Carrier and Wei, arXiv:cond-mat/0403409), while its gaps are usually too narrow, and its spin splittings have had only one test against measurement (Sakano et al., arXiv:1205.3005)."}, "notes": ["The bands, and so the gap, were made self-consistent with spin–orbit coupling, with no atom moved.", "The crystal has an inversion, which with time reversal keeps every level twofold, so no band's spins are split.", "The remaining notes are on the crystal's structure and ground state.", "The gap in r²SCAN is typically 20 to 30% too narrow, by our tests."], "values": {"r²SCAN_gap_without_the_coupling_eV": 4.91, "r²SCAN_gap_with_the_coupling_eV": 4.89, "valence_top_at": "Γ", "conduction_bottom_at": "Γ", "valence_spin_splitting_meV": 0, "valence_spin_splitting_coefficient_α_eV_Å": 0, "conduction_spin_splitting_meV": 0, "conduction_spin_splitting_coefficient_α_eV_Å": 0}, "structure": {"cell": {"a": 5.999, "c": 7.609}, "sites": [["Ba", "1a", 0, 0, 0], ["Ba", "2d", "1/3", "2/3", 0.3351], ["Sr", "1b", 0, 0, 0.5], ["Ge", "2d", "1/3", "2/3", 0.794], ["O", "2d", "1/3", "2/3", 0.0207], ["O", "6i", 0.1771, 0.8229, 0.7026]], "relaxed_in": "r²SCAN", "starting_structure": "a calculated one from the Alexandria database"}, "ground_state": {"method": "r²SCAN", "program": "dft", "energy_above_hull_meV_per_atom": 36, "magnetic_order": "none"}, "notes_on_the_results": {"notes": ["Without the coupling, neither edge is a threefold level that lies clear of the other bands, so no split-off energy is given."]}, "run_times": {"this_property": ["r²SCAN+SOC single point with band energies (14 atoms, 36 k-points, with a search for the band edges over many further k-points): 13 s on 16 vCPUs (AMD EPYC)."]}}